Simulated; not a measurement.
{"formula": "Mg2Rh2As", "space_group": "P4/mbm", "property": "optical response and colour of a metal", "method": {"name": "r²SCAN", "program": "dft", "known_error": "In our tests on 21 metals, its reflectance near 633 nm missed the measured one by 4 percentage points in the median, but by 19 to 28 in copper, TiN and AuAl₂, and in an earlier test by 38 in VN."}, "notes": ["The spectrum is that of independent particles, without local fields or spin–orbit coupling. The free electrons' damping isn't calculated, but taken as 0.1 eV. The transitions between bands are smeared by 0.1 eV, and their lifetimes, which would smooth peaks and dips, are left out.", "A reflectance is a flat surface's at normal incidence, and the colour is that of its mirror reflection in daylight. They and ε are means over polarisations. The film is free-standing and has that mean ε, and the sunlight is AM1.5G. The sphere is far smaller than the wavelength, and a value for a range is a mean over photon energy. The dip is the lowest clear local minimum from 390 to 750 nm, and its place is only rough.", "The lowest plasmon is taken as the first energy at which ε₁ rises through zero with an ε₂ under 2, or under 5 if that zero is sharp. The strongest peak of energy loss can lie far higher. Over 8 eV ε₁ often grazes zero, so the plasmon can be many eV wide, and another zero could have counted. Its energy hasn't been tested against measurement."], "structure": {"cell": {"a": 6.269, "c": 4.219}, "sites": [["Mg", "4g", 0.1606, 0.6606, 0], ["Rh", "4h", 0.3467, 0.8467, 0.5], ["As", "2b", 0, 0, 0.5]], "relaxed_in": "r²SCAN", "starting_structure": "a calculated one from the Alexandria database"}, "values": {"unscreened_plasma_energy_of_free_electrons_eV": 4.47, "least_unscreened_plasma_energy_over_polarisations_eV": 4.02, "polarisation_of_plasmon_and_onset": "along c", "lowest_plasmon_eV": 13.97, "interband_onset_eV": null, "reflectance_percent": {"450 nm": 48, "550 nm": 48, "633 nm": 53, "650 nm": 53}, "permittivity_at_633_nm": {"ε1": 3.8, "ε2": 18}, "dip_in_reflectance": {"wavelength_nm": 510, "reflectance_percent": 44}, "interband_ε2": {"0.5 eV": 41, "0.75 eV": 29, "1 eV": 23, "1.25 eV": 13, "1.5 eV": 11, "2 eV": 18, "3 eV": 12, "5 eV": 6.5}, "colour_CIELAB": {"L*": 75, "a*": 5, "b*": 2, "C*": 5}, "sunlight_absorbed_by_an_opaque_piece_percent": 45, "daylight_through_a_10_nm_film_percent": 28, "width_of_hyperbolic_range_eV": 0.0, "absorption_of_a_small_sphere_in_water_um2_per_um3": {"400 to 700 nm": 19, "700 to 1350 nm": 7.5}, "mean_interband_ε2_from_800_to_2500_nm": 22}, "ground_state": {"method": "r²SCAN", "program": "dft", "energy_above_hull_meV_per_atom": 109, "magnetic_order": "none"}, "notes_on_the_results": {"notes": ["The free electrons' plasma energy is 4.47 eV (4.0 across c and 5.3 along c). The plasmon is given for light polarised along c, where the crystal conducts best. That polarisation's ε₁ first rises through zero at 2.33 eV, but with an ε₂ of 5.7 that is too damped to count as a plasmon. The lowest zero that is sharp, or has little loss, is the plasmon at 13.97 eV.", "Up to 8 eV, the mean ε₂ of the transitions between bands has local peaks of 18 at 2.0 eV and 6.6 at 7.1 eV. For light polarised along c, the ε₂ of the transitions between bands is already over 1 at 0.3 eV, the lowest energy that is looked at, so no onset is given. A clear window, in which it stays under 1 just above the plasmon, is looked for only where the plasmon lies under 5 eV.", "At 633 nm, by axis, ε is 7.8 + 24i across c and −4.2 + 7.2i along c.", "Between 0.5 and 5 eV, a small sphere of it in water absorbs with its most prominent peak at 1.36 eV, where its cross-section for each volume is 10 μm² per μm³ and ε is 0.64 + 12i for the polarisation that absorbs most. By 5 eV that cross-section has risen further, to 60. The sphere's plasmon needs ε₁ near −3.5 and a small ε₂.", "From 5.32 eV to 7.17 eV, ε₁ is negative for one polarisation and positive for another, and that is the widest of several such stretches. But to count as hyperbolic it has to be larger in size than ε₂ in both, and no such range is 0.05 eV wide. Within that stretch it comes nearest at 5.60 eV, where ε is −2.4 + 7.1i across c and 1.6 + 4.7i along c."]}, "run_times": {"this_property": ["r²SCAN single point with independent-particle optics (10 atoms, 350 k-points, 175-point k-mesh for the optics, 141 bands, k·p interpolation between the k-points): 72 s on 4 vCPUs (AMD EPYC)."]}}